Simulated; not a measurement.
{"guest": "N", "face": "TaSi₂(10-12)", "about": "N on the face and between the atoms under it. That bears on whether it gathers at the face of a growing film of TaSi2, or is buried in it. The face was cut from the crystal with a = 4.80, c = 6.59 Å, with Si outermost.", "coverage": "5 N atoms in the cell, or 4.9 on each nm². One goes under the face while the others stay on their sites.", "method": "Plane-wave PAW DFT in VASP 6.6.1, with its usual datasets at 450 eV. rev-vdW-DF2 made the structures, from the proposals of the learned potential PET-MAD. RPBE, BEEF-vdW and r²SCAN+rVV10 are single points on those, with all lengths scaled to each one's own lattice. The face is an ideal one, in a small cell with no other defect, and energies are electronic unless they say otherwise. The slab is Ta24Si52, 10.2 Å thick with its lowest 24 atoms held, in a cell of 1.02 nm² by 23.9 Å. Its k-mesh is 2×2 shifted for structures and 4×3 shifted for energies, which are extrapolated from a Gaussian smearing of 0.2 eV, and have a dipole correction. The slab's runs have no spin, and each state was tested for a magnet from one start in rev-vdW-DF2. As the clean slab relaxed, an atom moved by 0.37 Å from the ideal cut. Against rev-vdW-DF2's, lengths are +0.6% in RPBE, +0.0% in BEEF-vdW, -0.5% in r²SCAN+rVV10. A depth is measured from the surface that a ball of radius 4 Å traces as it rolls over the film's nuclei. An atom is on the face where that is negative, shallow down to 2.15 Å, and deep from there to 4.3 Å.", "search": "PET-MAD relaxed 64 layers on the lone atom's sites, and DFT 2 of them. The layer is the lowest whose atoms all stay apart and on the face. It was then lowered by 1 move of a single atom to a better site on the face. The atom that goes under is PET-MAD's most weakly bound, among those whose removal moves no other by over 0.9 Å, if there are any. PET-MAD relaxed 480 starts of that atom, on the face and under it, and found 165 minima that leave the other atoms on their sites. DFT relaxed the lowest few of each zone, and also started in up to three shallow holes where PET-MAD has no minimum. A zone's state is the lowest that ended there. Any structure in which whole planes of the film had slid was set aside, even if lower, since these values are for the unfaulted film. PET-MAD then tried 96 bands between near minima, and 48 pushes of the atom. A top is the highest saddle that DFT converged on the lowest route that was found between two states, and was followed down on both sides. A route may begin at any site on the face whose depth is less than −0.8 Å, since moves along the face are taken to be easier. A lower state or route may exist, and a hop this near the face needn't have the bulk's barrier. Last, as a test, each buried state with a film atom over 0.6 Å off its clean site was shaken at random, by about 0.08 Å an atom, and relaxed again. One such shake can miss an unstable state.", "known_errors": ["Our check against measurements, mostly quoted ones, had only lone atoms in pure metals, with no halogen and only two on a lattice site. It added the interstitials' zero-point energies. For the deepest H's energy against the enthalpy of solution in the bulk, in 14 cases (H), rev-vdW-DF2 was off by a mean 0.11 eV (24% of their mean size), and by 21% in the changes between them, which met our mark. The first figure is 42% in RPBE, 52% in BEEF-vdW and 23% in r²SCAN+rVV10. For the face's state against the deepest, beside the enthalpy of segregation, in 15 cases (C, S, Si and H), rev-vdW-DF2 was off by a mean 0.29 eV (23% of their mean size), and by 56% in the changes between them, which missed our mark. The first figure is 25% in RPBE, 25% in BEEF-vdW and 30% in r²SCAN+rVV10. Those on a lattice site were off by 0.70 eV (50%) and 0.75 eV (79%), against measurements that we had marked beforehand as weak.", "For the barriers against measured ones, most of which are of diffusion in the bulk and were set beside the inner hop's, in 15 cases (C, H, N and O), rev-vdW-DF2 was off by a mean 0.24 eV (18% of their mean size), and by 34% in the changes between them, which missed our mark. The first figure is 17% in RPBE, 19% in BEEF-vdW and 19% in r²SCAN+rVV10.", "In random samples, the differences between a case's states and tops moved by a mean 0.01 eV (1% of their mean size) and at most 0.10 eV, in 174 cases, with two more k-points each way in rev-vdW-DF2. Lone atoms' formation energies then moved by a mean 0.01 eV (1% of their mean size) and at most 0.14 eV, in 171 cases. The Bader charges' grid wasn't tested.", "Our DFT code, a second code with its own datasets, differed on the energies between states and tops by a mean 0.02 eV (1% of their mean size) and at most 0.14 eV, in 122 cases, and in r²SCAN+rVV10 by a mean 0.02 eV (1% of their mean size) and at most 0.15 eV, in 122 cases. It didn't repeat the formation energies.", "On lattice sites, a larger slab moved those differences in rev-vdW-DF2 by a mean 0.11 eV (13% of their mean size) and at most 0.53 eV, in 18 cases, and the formation energies by a mean 0.09 eV (5% of their mean size) and at most 0.59 eV, in 20 cases.", "Between the atoms, a larger slab moved those differences in rev-vdW-DF2 by a mean 0.08 eV (4% of their mean size) and at most 0.37 eV, in 9 cases, and the formation energies by a mean 0.05 eV (4% of their mean size) and at most 0.20 eV, in 9 cases.", "With three times the starts, on the same potential, 1 of 119 states and 1 of 15 tops were new or over 0.05 eV lower."], "states": {"on the face": {"mean_formation_energy_eV": {"from": "NH3 less 3/2 H2, in the gas", "rev-vdW-DF2": -0.31, "RPBE": 0.13, "BEEF-vdW": -0.16, "r²SCAN+rVV10": -0.19, "range": "0.44 eV, 223% of their mean size", "signs": "differ"}, "in_rev-vdW-DF2": {"depth_Å": -0.9, "height_over_the_clean_face's_outermost_atoms_Å": 0.38, "nearest_neighbours_Å": {"Si": [1.71], "Ta": [2.08, 2.11]}, "nearest_other_guest_Å": 4.62, "bader_charge_e": -1.7, "largest_move_of_a_film_atom_Å": 1.02, "strain_energy_of_the_film_without_its_guests_on_the_structures_mesh_eV": 2.44, "wavenumbers_cm-1": "394 447 659", "it_and_its_neighbours_Å": "N 0.00 0.00 0.38; Si -1.55 0.71 0.25; Ta -0.10 -1.44 -1.12; Ta 1.07 1.40 -0.77; N 4.62 0.06 0.22; N 0.00 5.18 0.16; N -3.72 -2.78 -0.18; N 4.76 5.13 0.17"}}, "shallow": {"energy_over_that_on_the_face_eV": {"rev-vdW-DF2": 0.48, "RPBE": 0.59, "BEEF-vdW": 0.53, "r²SCAN+rVV10": 0.5, "range": "0.11 eV, 21% of their mean size", "signs": "agree"}, "in_rev-vdW-DF2": {"depth_Å": 0.41, "height_over_the_clean_face's_outermost_atoms_Å": -0.79, "nearest_neighbours_Å": {"Si": [1.82, 1.87], "Ta": [2.01, 2.31]}, "nearest_other_guest_Å": 2.7, "bader_charge_e": -1.9, "largest_move_of_a_film_atom_Å": 1.32, "strain_energy_of_the_film_without_its_guests_on_the_structures_mesh_eV": 4.06, "wavenumbers_cm-1": "391 497 656", "it_and_its_neighbours_Å": "N 0.00 0.00 -0.79; Si -0.61 -0.31 -2.47; Si -1.26 -0.28 0.57; Ta 0.85 1.74 -1.31; Ta 1.80 -1.31 -1.42; N -4.05 3.19 0.29; N 0.81 -2.38 0.19; N -2.70 0.30 -0.24; N -4.02 -2.35 0.15"}}, "deep": {"energy_over_that_on_the_face_eV": {"rev-vdW-DF2": 1.73, "RPBE": 1.88, "BEEF-vdW": 1.89, "r²SCAN+rVV10": 1.76, "range": "0.16 eV, 9% of their mean size", "signs": "agree"}, "in_rev-vdW-DF2": {"depth_Å": 2.28, "height_over_the_clean_face's_outermost_atoms_Å": -2.67, "nearest_neighbours_Å": {"Si": [1.73, 1.75], "Ta": [2.06, 2.34]}, "nearest_other_guest_Å": 3.16, "bader_charge_e": -2.1, "largest_move_of_a_film_atom_Å": 1.06, "strain_energy_of_the_film_without_its_guests_on_the_structures_mesh_eV": 3.71, "wavenumbers_cm-1": "336 637 791", "it_and_its_neighbours_Å": "N 0.00 0.00 -2.67; Si -1.36 -0.37 -1.67; Si 1.34 1.12 -2.84; Ta 0.08 -1.28 -4.29; Ta -1.11 1.80 -3.68; N 1.13 0.24 0.27; N -3.50 -5.23 0.18; N 2.44 -2.58 -0.14; N 1.29 -5.30 0.18"}}}, "barriers": {"rates": "By transition-state theory for one atom, at kT/h over the highest in free energy of the top and the two states, with no tunnelling or count of equivalent paths. Only that atom vibrates, harmonically and as in rev-vdW-DF2, with modes under 50 cm⁻¹ raised to that. At a top it has the two modes across its own motion.", "°C": [200, 300, 400], "from the face to the shallow state": {"route": "PET-MAD's route has 1 saddle. DFT tried the tops of 2 routes.", "inward": {"barrier_eV": {"rev-vdW-DF2": 0.96, "RPBE": 0.99, "BEEF-vdW": 0.94, "r²SCAN+rVV10": 1.06, "range": "0.12 eV, 12% of their mean size"}, "rev-vdW-DF2_zero_point_change_to_the_top_eV": -0.02, "rev-vdW-DF2_prefactor_at_300_°C_per_s": "8.8e+12", "log10_rate_constant_per_s": {"rev-vdW-DF2": [2.9, 4.6, 5.9], "RPBE": [2.6, 4.4, 5.7], "BEEF-vdW": [3.1, 4.9, 6.1], "r²SCAN+rVV10": [1.8, 3.8, 5.2], "range": [1.3, 1.1, 0.9]}}, "outward": {"barrier_eV": {"rev-vdW-DF2": 0.49, "RPBE": 0.4, "BEEF-vdW": 0.41, "r²SCAN+rVV10": 0.56, "range": "0.16 eV, 34% of their mean size"}, "rev-vdW-DF2_zero_point_change_to_the_top_eV": -0.02, "rev-vdW-DF2_prefactor_at_300_°C_per_s": "9.3e+12", "log10_rate_constant_per_s": {"rev-vdW-DF2": [8.0, 8.9, 9.5], "RPBE": [8.9, 9.7, 10.2], "BEEF-vdW": [8.8, 9.6, 10.1], "r²SCAN+rVV10": [7.2, 8.2, 9.0], "range": [1.7, 1.5, 1.2]}}, "top_in_rev-vdW-DF2": {"depth_Å": -0.34, "height_over_the_clean_face's_outermost_atoms_Å": -0.04, "nearest_neighbours_Å": {"Si": [1.74], "Ta": [1.88]}, "nearest_other_guest_Å": 2.6, "bader_charge_e": -1.46, "largest_move_of_a_film_atom_Å": 1.48, "strain_energy_of_the_film_without_its_guests_on_the_structures_mesh_eV": 4.32, "wavenumbers_cm-1": "293 879", "it_and_its_neighbours_Å": "N 0.00 0.00 -0.04; Si -1.21 -0.88 0.85; Ta 1.11 0.99 -1.19; N -3.74 2.56 0.26; N 1.20 -2.92 0.13; N -2.57 -0.39 -0.18; N -3.63 -3.03 0.16"}, "minima_on_its_two_sides_in_rev-vdW-DF2": {"outer": {"is": "on the face", "depth_Å": -0.69, "eV_against_the_top_on_the_structures_mesh": -0.55}, "inner": {"is": "shallow", "depth_Å": 0.41, "eV_against_the_top_on_the_structures_mesh": -0.48}}}, "from the shallow state to the deep state": "Unknown, which doesn't show that it's high. The search with the potential found no route."}, "run_times": ["rev-vdW-DF2 single points on a crystal at several volumes in VASP (9 atoms): 716 s on 16 vCPUs (AMD EPYC).", "RPBE single points on a crystal at several volumes in VASP (9 atoms): 119 s on 16 vCPUs (AMD EPYC).", "BEEF-vdW single points on a crystal at several volumes in VASP (9 atoms): 758 s on 16 vCPUs (AMD EPYC).", "r²SCAN+rVV10 single points on a crystal at several volumes in VASP (9 atoms): 454 s on 16 vCPUs (AMD EPYC).", "a search with the learned potential PET-MAD, 10 runs (76 to 81 atoms): 23 to 5,832 s each on 16 vCPUs (AMD EPYC, Intel Xeon).", "rev-vdW-DF2 relaxation of a slab in VASP, with the learned potential PET-MAD choosing the steps, 21 runs (76 to 81 atoms): 272 to 1,583 s each on 16 vCPUs (AMD EPYC, Intel Xeon).", "rev-vdW-DF2 single point on a slab in VASP, with Bader's charges by critic2, 9 runs (76 to 81 atoms): 445 to 922 s each on 16 vCPUs (AMD EPYC, Intel Xeon).", "RPBE, BEEF-vdW and r²SCAN+rVV10 single points on a slab in VASP, 5 runs (76 to 81 atoms): 1,901 to 3,921 s each on 16 vCPUs (AMD EPYC, Intel Xeon).", "rev-vdW-DF2 test for spin in VASP (76 atoms): 762 s on 16 vCPUs (Intel Xeon).", "rev-vdW-DF2 test for spin, force constants of a guest, and single point without it in VASP, 4 runs (81 atoms): 1,536 to 1,773 s each on 16 vCPUs (AMD EPYC, Intel Xeon).", "rev-vdW-DF2 search for a saddle in VASP, with the learned potential PET-MAD choosing the steps, 2 runs (81 atoms): 1,051 to 1,521 s each on 16 vCPUs (AMD EPYC).", "rev-vdW-DF2 relaxations from a saddle's two sides in VASP, with the learned potential PET-MAD choosing the steps (81 atoms): 1,472 s on 16 vCPUs (AMD EPYC).", "rev-vdW-DF2 relaxation of a molecule, and its single points in four functionals, in VASP, 2 runs (2 to 4 atoms): 132 to 197 s each on 16 vCPUs (AMD EPYC, Intel Xeon)."]}